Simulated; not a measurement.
{"formula": "Si5O(PO4)6", "space_group": "R-3", "property": "point defect", "of": {"defect": "Mn on Si's site", "site_is_one_of": [["Si", "3a", 0, 0, 0], ["Si", "6c", 0, 0, 0.1799], ["Si", "6c", 0, 0, 0.4342]]}, "method": {"name": "HSE06 supercell at one k-point, with the atoms held where r²SCAN left them after a search in PBEsol, and corrected for its size", "program": "VASP 6.6.1, with our DFT code for the band gap and the permittivities, and pydefect 0.10.1 for the correction", "known_error": "Twelve levels of V to Ni in five semiconductors, none an oxide or halide, lay 0.2 eV too near the valence band on average and up to 0.75."}, "notes": ["Charges from +3 to −3 were calculated, in a supercell of 108 atoms whose images lie 9.3 Å apart. There, at one mean-value k-point, away from Γ, VASP relaxed 46 defect structures with PBEsol, and then, with r²SCAN, the best at each charge that the defect held. A relaxation stops, often at its first step in the second functional, once it is predicted to gain under 4 meV more in the first or 8 meV in the second, and that gain is counted. One that runs out of steps may have up to 50 meV left. The size correction (after Kumagai and Oba) uses a static permittivity of 5.0 to 5.4 by axis.", "VASP then ran HSE06 on five of the defect's structures and on the perfect cell, with the atoms held. Those are the states that were stable in r²SCAN or might become so, with any other spin that lay lowest in PBEsol but that neither of the two could hold, and the hybrid hasn't tested any other charge. The valence-band top is the perfect cell's highest level, moved by r²SCAN's step from its k-point to the true top, and the gap of 7.8 eV is HSE06's by our DFT code.", "Only the nearest neighbours are listed, so longer bonds may be left out.", "The remaining notes are on the crystal's structure and ground state.", "The gap in r²SCAN is typically 20 to 30% too narrow, by our tests."], "caution": "Some of these results are doubtful; see the notes after them.", "values": {"host_band_gap_eV": 7.84, "stable_charges": [1, 0, -1, -2], "transition_levels": [{"charges": "+1/0", "above_valence_band_eV": 0.54, "below_conduction_band_eV": 7.31}, {"charges": "0/-1", "above_valence_band_eV": 1.92, "below_conduction_band_eV": 5.93}, {"charges": "-1/-2", "above_valence_band_eV": 4.18, "below_conduction_band_eV": 3.66}]}, "structure": {"cell": {"a": 7.868, "c": 24.196}, "sites": [["Si", "3a", 0, 0, 0], ["Si", "6c", 0, 0, 0.1799], ["Si", "6c", 0, 0, 0.4342], ["P", "18f", 0.0191, 0.2856, 0.9075], ["O", "3b", 0, 0, 0.5], ["O", "18f", 0.0206, 0.8188, 0.4101], ["O", "18f", 0.0647, 0.2092, 0.9593], ["O", "18f", 0.0804, 0.8742, 0.7783], ["O", "18f", 0.0828, 0.87, 0.1374]], "relaxed_in": "r²SCAN", "starting_structure": "a calculated one from the Materials Project"}, "ground_state": {"method": "r²SCAN", "program": "our DFT code", "energy_above_hull_meV_per_atom": 0, "magnetic_order": "none"}, "notes_on_the_results": {"notes": ["As the Fermi level rises through the gap, the defect's charge goes from +1 to 0, then −1, then −2. (+1/0) lies 0.54 eV above the valence-band top and 7.31 eV below the conduction-band bottom. (0/−1) lies 1.92 eV above the valence-band top and 5.93 eV below the conduction-band bottom. (−1/−2) lies 4.18 eV above the valence-band top and 3.66 eV below the conduction-band bottom.", "Counting from the valence-band top, the study from r²SCAN's energies, in the same gap, has (+1/0) at 1.28 eV; (0/−1) at 2.63 eV; (−1/−2) at 4.55 eV.", "At a charge of +1, with two unpaired electrons and 90% of the atoms' spin on one Mn, it has 4 O at 1.68 to 1.71 Å, where Si had 4 O at 1.59 to 1.62 Å. At a charge of 0, with three unpaired electrons and 95% of the atoms' spin on one Mn, it has 4 O at 1.74 to 1.78 Å, where Si had 4 O at 1.59 to 1.62 Å. At a charge of −1, with four unpaired electrons and 95% of the atoms' spin on one Mn, it has 4 O at 1.81 to 1.87 Å, where Si had 4 O at 1.59 to 1.62 Å. At a charge of −2, with five unpaired electrons and 97% of the atoms' spin on one Mn, it has 4 O at 1.93 to 1.98 Å, where Si had 4 O at 1.59 to 1.62 Å.", "In HSE06 some of the charge is in a band at a charge of +3, so that state is left out.", "At a charge of +1, HSE06 leaves a force of 0.9 eV/Å, net of any in the perfect cell, on an atom, so that state might gain up to some tenths of an eV by relaxing.", "At a charge of −3 at least one starting structure didn't settle, or rearranged the whole cell, and is left out. It didn't settle on every site, so a lower one may have been missed. Where Mn has a partly filled d or f shell, its levels are less sure, since its structures and spins come from semilocal functionals, and a hybrid too can misplace such a shell.", "HSE06 often makes so wide a gap too narrow, by a few tenths of an eV or, in the widest, by over 2 eV, so levels may lie further from one edge or both than is given, and one just inside the true gap may be missed."]}, "run_times": {"this_property": ["Our DFT code, r²SCAN single point (36 atoms, 25 k-points): 10 s on 4 vCPUs (AMD EPYC).", "Our DFT code, HSE06 single point with band energies (36 atoms, 16 k-points, bands at 1 k-point): 66 s on 16 vCPUs (AMD EPYC).", "Our DFT code, r²SCAN single point with band energies (36 atoms, 4×4×4 k-mesh, bands at 4 k-points): 8 s on 16 vCPUs (AMD EPYC).", "Our DFT code, r²SCAN DFPT Γ-point phonons, permittivity and Born charges with their ground state (36 atoms, 25 k-points, further k-points of its own for the field's response): 82 s on 16 vCPUs (AMD EPYC).", "pydefect, finite-size charge corrections, 47 runs: 2 to 4 s each on 4 vCPUs (AMD EPYC), summing to 2.1 min.", "Its runs, timed or not, include those on the perfect crystal, and the semilocal search for the defect's structures."]}}